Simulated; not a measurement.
{"formula": "Ag2PuO4", "space_group": "Cmmm", "property": "relaxed structure and formation energy", "method": {"name": "r²SCAN+U (U = 1 eV on Pu)", "program": "dft", "known_error": "On 18 oxides and halides of Np and Pu in our tests, each left out of the fit of its elements' energies, it missed measured formation enthalpies by 0.04 eV per atom on average, but, partly against estimated enthalpies, it put some halides 0.05 to 0.27 too low."}, "notes": ["A learned potential took the relaxation's first steps, and DFT finished it. No distortion of lower symmetry was looked for, except any that an order of spins or orbitals brings, so the crystal may be unstable against one.", "The values with spin–orbit coupling rest on a further run, with no atom moved and the spins started along c. All the others leave it out.", "The hull is built from a list of measured and predicted phases of these elements, in the same method. Most of those were relaxed by a learned potential and then loosely by DFT, which in a few left the potential's cell as it was.", "The energies of the metals with a U, and of O₂, F₂ and Cl₂, each have a shift that is fitted to measured formation enthalpies.", "The density takes Pu's mass number as 244.", "A label such as O1 counts that element's sites, in the structure's order.", "The formation energy is relative to fcc Ag, Pu's fitted energy and O₂'s fitted energy.", "Our list of phases has no other structure of this formula, so none was compared.", "The moments on plutonium are the spins alone, without the orbital moment, which opposes the spin and is usually as large or larger. The real moments on plutonium, and their order, may be quite different, or they may vanish.", "Plutonium has no stable isotope, so this crystal is radioactive.", "The formation energy isn't corrected for spin–orbit coupling.", "In our tests on NpO₂ and PuO₂, the gap in r²SCAN+U was 0.9 to 1.4 eV too narrow (against the measured gaps in McCleskey et al., J. Appl. Phys. 113, 013515, 2013).", "r²SCAN+U can choose the wrong magnetic order, or give one to a crystal that really has none."], "caution": "Some of these results are doubtful; see the notes after them.", "values": {"formation_energy_eV_per_atom": -1.546, "energy_above_hull_meV_per_atom": 134, "band_gap_eV": 0.9, "gap_is_direct": true, "least_direct_gap_eV": 0.9, "density_g_per_cm3": 6.74, "volume_Å3_per_atom": 18.44, "magnetic_order": "ferromagnetic", "kind_of_order_is_decided_in_this_method": false, "net_moment_μB_per_formula_unit": 2.0, "band_gap_with_spin_orbit_eV": 0.88, "dimensions_of_bonding": 3, "is_polar": false, "nearest_neighbours_Å": {"Pu–O": 1.76, "Ag–O": 2.08}, "neighbours": {"Ag": "2 O at 2.08 Å (180° apart)", "Pu": "6 O (2 at 1.76 and 4 at 2.31 Å, the nearest two 180° apart) [PuO₆ octahedron, uneven bonds, angles 76 to 104°]", "O1": "1 Pu at 1.76 Å", "O2": "2 Ag at 2.08 Å (103° apart) and 2 Pu at 2.31 Å"}, "shortest_distances_of_other_pairs_Å": {"Ag–Ag": 3.26, "Pu–Pu": 3.63, "Ag–Pu": 3.66}, "lowest_mixture_of_other_formulas": [{"formula": "AgO", "space_group": "P2_1/c", "share_of_atoms": 0.571, "formation_energy_eV_per_atom": -0.23, "structure_is_from": "the Materials Project"}, {"formula": "PuO2", "space_group": "Fm-3m", "share_of_atoms": 0.429, "formation_energy_eV_per_atom": -3.613, "structure_is_from": "the Materials Project"}], "energy_above_that_mixture_meV_per_atom": 134}, "structure": {"cell": {"a": 6.527, "b": 10.884, "c": 3.635}, "sites": [["Ag", "4e", 0.25, 0.25, 0], ["Pu", "2c", 0.5, 0, 0.5], ["O", "4h", 0.231, 0, 0.5], ["O", "4i", 0, 0.3689, 0]], "relaxed_in": "r²SCAN+U (U = 1 eV on Pu)", "before_relaxation": {"source": "a calculated one from the Alexandria database", "space_group": "Cmmm", "cell": {"a": 7.1, "b": 10.372, "c": 3.621}, "sites": [["Ag", "4e", 0.25, 0.25, 0], ["Pu", "2c", 0.5, 0, 0.5], ["O", "4h", 0.2451, 0, 0.5], ["O", "4i", 0, 0.3628, 0]]}}, "notes_on_the_results": {"notes": ["Another state ties with parallel spins, which are shown by convention.", "Through its 6 O, Pu shares edges with 2 Pu. That count leaves out Ag.", "The magnetic order is undecided, since the lowest states are too close to rank with confidence.", "An order of the f orbitals strains the crystal by up to 0.6% and shifts atoms by up to 0.09 Å, which is averaged out in the structure that is given.", "Occupations of the f shells' natural orbitals, out of 1 for each spin, with U = 1 eV on Pu: Pu, majority 0.99, 0.98, 0.68, 0.34 × 2, 0.14, 0.13 and minority 0.61, 0.25 × 2, 0.12, 0.08, 0.05, 0.00. These 5f orbitals are found without spin–orbit coupling, which would mix them, so the real states are combinations of them.", "The electrons with a U may settle in several states, and this is the lowest that a search found in this cell. The orbitals with a U have less symmetry than the starting structure, and the atoms were free to follow.", "The band gap is direct, at the zone-boundary point k = (0, 1, 0.5). Both edges of the gap belong to the majority spin. The conduction bands are as low at a point near k = (0.5, 0.5, 0.31), to within 0.01 eV. Here k is in the reciprocal axes of the conventional cell."]}, "run_times": {"relaxation_and_ground_state": ["The learned potential PET-OMat, first guess at the structure, which DFT may not use (7 atoms): 14 s on 4 vCPUs (Intel Xeon).", "r²SCAN+U single point, 28 runs: from 11 s (7 atoms, 45 k-points, spin-polarised, light settings) to 80 s (14 atoms, 72 k-points, spin-polarised, light settings) on 4 vCPUs (Intel Xeon), summing to 19 min.", "r²SCAN+U single point, 10 runs (spin-polarised): from 31 s (7 atoms, 384 k-points) to 55 s (14 atoms, 144 k-points) on 16 vCPUs (Intel Xeon), summing to 6.7 min.", "r²SCAN+U search for the lowest filling of the orbitals, 3 runs (7 atoms, spin-polarised, light settings): from 10 s (24 k-points) to 2.1 min (36 k-points) on 4 vCPUs (Intel Xeon), summing to 2.5 min.", "r²SCAN+U relaxation, 7 runs (spin-polarised): from 40 s (7 atoms, 288 k-points, 2 steps) to 2.8 min (14 atoms, 72 k-points, 14 steps) on 16 vCPUs (Intel Xeon), summing to 11 min.", "r²SCAN+U single point with band energies, 2 runs (7 atoms, 288 k-points, spin-polarised): 26 s (bands at 34 k-points) and 42 s (bands at 277 k-points) on 16 vCPUs (Intel Xeon).", "r²SCAN+U single point with band energies, 2 runs (7 atoms, spin-polarised): 35 s (96 k-points, bands at 19 k-points) and 72 s (288 k-points, bands at 9 k-points) on 4 vCPUs (Intel Xeon).", "r²SCAN+U+SOC single point with band energies (7 atoms, 96 k-points, bands at 19 k-points): 59 s on 16 vCPUs (Intel Xeon).", "Together these used 6.9 vCPU-hours."]}}